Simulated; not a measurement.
{"formula": "CdZr4(PO4)6", "space_group": "R-3", "property": "refractive index and optical absorption", "method": {"name": "r²SCAN by independent particles, moved to HSE06's gap, without excitons, local fields, phonons or spin–orbit coupling", "program": "dft", "known_error": "In our tests on 54 crystals with direct gaps over 1.2 eV, it missed the refractive index measured below the gap by 3% on average, while Abbe numbers were about a quarter too high, and absorption near the edge was often only half the measured."}, "notes": ["The remaining notes are on the crystal's structure and ground state.", "The gap in r²SCAN is typically 20 to 30% too narrow, by our tests."], "values": {"refractive_index_at_long_wavelengths": 1.67, "electronic_permittivity": 2.8, "refractive_index_at_589_nm": 1.69, "refractive_index_at_589_nm_by_polarisation": {"across c": 1.69, "along c": 1.7}, "birefringence_at_long_wavelengths": 0.013, "birefringence_at_589_nm": 0.014, "abbe_number": 48, "onset_of_direct_absorption_at_1_per_μm_eV": 6.01, "onset_above_band_gap_eV": 0.13, "onset_of_direct_absorption_at_10_per_μm_eV": 6.56, "direct_absorption_at_589_nm_per_μm": 0, "efficiency_of_an_ideal_solar_cell_0.5_μm_thick_by_direct_absorption_percent": 0.0}, "structure": {"cell": {"a": 8.901, "c": 22.205}, "sites": [["Cd", "3a", 0, 0, 0], ["Zr", "6c", 0, 0, 0.1479], ["Zr", "6c", 0, 0, 0.3643], ["P", "18f", 0.0113, 0.2936, 0.7463], ["O", "18f", 0.0123, 0.1974, 0.8037], ["O", "18f", 0.0259, 0.202, 0.6909], ["O", "18f", 0.028, 0.208, 0.4133], ["O", "18f", 0.0245, 0.8379, 0.9196]], "relaxed_in": "r²SCAN", "starting_structure": "a calculated one from the Materials Project"}, "ground_state": {"method": "r²SCAN", "program": "dft", "energy_above_hull_meV_per_atom": 0, "magnetic_order": "none"}, "notes_on_the_results": {"notes": ["Every transition is moved up by 1.23 eV, which makes the least direct gap 5.88 eV, as in HSE06. That is also its band gap.", "The transition across r²SCAN's least direct gap, at Γ, is forbidden or nearly so: its Kane energy 2|p|²/m is under 0.01 eV. The first transition at that point whose mean Kane energy is 1 eV or more lies 0.83 eV higher.", "The polarisations' onsets lie close together: their spread, from where one reaches 1 per μm to where all do, is 0.07 eV.", "Up to 13 eV, the mean ε₂, smoothed, has peaks of 3.7 at 7.5 eV and 3.1 at 12.4 eV.", "The onsets share the error of HSE06's gap. In our tests on crystals other than halides to which it gave 4 to 6 eV, HSE06 missed 14 measured band gaps by 0.4 eV on average, nearly always too narrow, and 28 edges of absorption by as much, either way."]}, "run_times": {"this_property": ["HSE06 single point with band energies (35 atoms, 16 k-points, bands at 3 k-points): 38 s on 16 vCPUs (AMD EPYC).", "r²SCAN single point with independent-particle optics, 2 runs (35 atoms, 50 k-points): 17 s (1 k-point for the optics, 87 empty bands) and 4.1 min (127 empty bands) on 16 vCPUs (AMD EPYC).", "Together these used 80 vCPU-minutes."]}}